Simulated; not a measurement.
{"formula": "Tb3ONSe2", "space_group": "C2/m", "property": "phonon spectrum", "method": {"name": "harmonic phonons by finite displacements in r²SCAN", "program": "Our DFT code for the forces and phonopy 4.13 for the interpolation, with our own scripts for the force constants and sums", "known_error": "In our tests of r²SCAN on insulators without moments, the highest optical frequency at Γ, without any longitudinal shift, was typically 1.3% from the measured one (91 crystals) and the entropy at 298 K 1.2% (62), with nine in ten within about 6 and 4%, but one soft polar mode was 30% too low."}, "notes": ["The force constants are from frozen waves at 6 distinct wavevectors, on a superlattice that is at least 7 Å across.", "The LO–TO splitting is from Born charges and ε∞ found by perturbation theory in our DFT code with r²SCAN.", "The optical frequencies at Γ are without the shift of the longitudinal modes.", "On a superlattice under 10 Å across the displacements may be off by 5% or more, since it has few of the long waves on which they rest.", "The sums over the modes are given whether or not the crystal survives to each temperature, and leave out anharmonicity and thermal expansion.", "The sums also lack the part of the 4f electrons that are held in the core.", "An instability between the calculated wavevectors could be missed, as could a weak one to a uniform strain.", "The Debye temperature is that of a Debye spectrum with the same mean frequency, and can lie far from the usual one, which rests on the sound waves.", "The dispersion's lines are in the reciprocal axes of the conventional cell, and run from Γ up to the wave that doubles the primitive cell. A point with * is interpolated, which is least sure for the lowest branches, and can make a real mode imaginary. At ζ = 0 the longitudinal modes have their shift for that direction. On a superlattice under 10 Å across, a low mode with * can be off by half or more, as one was in our test of HfVGe.", "Wavevectors q are in the reciprocal axes of the conventional cell.", "Our tests of these vibrations against measurement had no crystal with a partly filled 4f shell in the core.", "The remaining notes are on the crystal's structure and ground state.", "Tb is calculated as trivalent, with its 4f electrons held in the core, so their moment and levels are left out. Its PAW file is pslibrary's, regenerated with an added f projector that was set by agreement with VASP.", "Tb's filled 4f level can really lie above the anions' bands, and narrow the gap greatly.", "The gap in r²SCAN is usually too narrow, unless a real 4f level lies inside it."], "structure": {"cell": {"a": 15.548, "b": 3.914, "c": 9.753, "beta": 98.17}, "sites": [["Tb", "4i", 0.0476, 0, 0.2586], ["Tb", "4i", 0.1943, 0, 0.675], ["Tb", "4i", 0.3926, 0, 0.0555], ["O", "4i", 0.4627, 0, 0.8623], ["N", "4i", 0.0952, 0, 0.811], ["Se", "4i", 0.2141, 0, 0.1497], ["Se", "4i", 0.3702, 0, 0.5289]], "relaxed_in": "r²SCAN", "starting_structure": "a calculated one from the Materials Project"}, "values": {"has_imaginary_modes": false, "highest_frequency_cm-1": 671, "optical_frequencies_at_gamma_cm-1": [59, 60, 70, 74, 80, 84, 85, 104, 105, 113, 117, 123, 124, 139, 143, 145, 150, 152, 156, 159, 171, 172, 177, 182, 183, 194, 205, 329, 361, 374, 395, 427, 429, 431, 435, 475, 523, 612, 616], "highest_longitudinal_frequency_at_gamma_cm-1": 670, "frequencies_at_zone_boundary_cm-1": {"q = (0, 0, 1/2)": [23, 43, 47, 48, 65, 68, 73, 83, 84, 87, 89, 99, 108, 112, 122, 129, 136, 141, 144, 153, 154, 155, 158, 174, 177, 181, 186, 194, 194, 216, 329, 361, 372, 395, 428, 431, 435, 450, 521, 526, 614, 619], "q = (1, 0, 0)": [47, 50, 51, 54, 73, 74, 78, 81, 86, 87, 91, 98, 113, 116, 117, 119, 143, 143, 144, 145, 150, 157, 166, 170, 171, 175, 177, 193, 202, 215, 331, 365, 372, 403, 423, 430, 432, 437, 521, 525, 628, 658], "q = (1, 0, 1/2)": [50, 55, 56, 58, 65, 65, 74, 78, 85, 86, 101, 101, 112, 112, 119, 127, 134, 143, 143, 152, 153, 154, 161, 162, 177, 177, 187, 187, 190, 221, 332, 365, 369, 403, 430, 431, 432, 448, 514, 521, 616, 661], "q = (1/2, 1/2, 0)": [59, 73, 75, 77, 81, 93, 94, 106, 108, 112, 117, 119, 121, 121, 134, 145, 149, 154, 165, 165, 168, 171, 173, 173, 177, 180, 182, 186, 186, 192, 330, 361, 384, 389, 400, 419, 420, 447, 520, 536, 602, 610], "q = (1/2, 1/2, 1/2)": [60, 72, 76, 81, 85, 89, 98, 104, 110, 112, 114, 119, 121, 123, 132, 140, 150, 152, 164, 165, 170, 173, 173, 174, 175, 178, 180, 185, 187, 197, 329, 364, 383, 388, 401, 416, 423, 446, 521, 536, 604, 608]}, "dispersion_cm-1": {"(ζ, 0, 0)": {"ζ = 0": [0, 0, 0, 60, 67, 70, 74, 80, 84, 85, 104, 106, 113, 117, 123, 124, 140, 143, 145, 150, 155, 156, 159, 171, 174, 177, 183, 193, 205, 209, 329, 361, 375, 395, 427, 431, 435, 440, 518, 523, 612, 666], "ζ = 1/2*": [23, 28, 46, 64, 68, 72, 74, 81, 82, 83, 95, 105, 115, 116, 117, 126, 143, 143, 144, 150, 150, 156, 162, 168, 172, 177, 183, 190, 205, 212, 330, 363, 373, 399, 425, 431, 434, 439, 518, 526, 619, 663], "ζ = 1": [47, 50, 51, 54, 73, 74, 78, 81, 86, 87, 91, 98, 113, 116, 117, 119, 143, 143, 144, 145, 150, 157, 166, 170, 171, 175, 177, 193, 202, 215, 331, 365, 372, 403, 423, 430, 432, 437, 521, 525, 628, 658]}, "(0, ζ, 0)": {"ζ = 0": [0, 0, 0, 59, 60, 70, 74, 80, 85, 86, 104, 105, 113, 117, 123, 124, 139, 143, 146, 152, 156, 159, 171, 172, 177, 179, 182, 183, 193, 205, 329, 374, 395, 423, 427, 429, 435, 472, 475, 523, 612, 616], "ζ = 1/2*": [60, 73, 74, 78, 82, 92, 95, 103, 109, 113, 116, 119, 120, 123, 134, 144, 150, 154, 164, 166, 167, 172, 172, 173, 177, 179, 183, 186, 188, 190, 330, 361, 386, 387, 400, 419, 420, 447, 520, 536, 602, 609], "ζ = 1": [47, 50, 51, 54, 73, 74, 78, 81, 86, 87, 91, 98, 113, 116, 117, 119, 143, 143, 144, 145, 150, 157, 166, 170, 171, 175, 177, 193, 202, 215, 331, 365, 372, 403, 423, 430, 432, 437, 521, 525, 628, 658]}, "(0, 0, ζ)": {"ζ = 0": [0, 0, 0, 60, 62, 70, 74, 80, 84, 85, 104, 107, 113, 117, 123, 128, 141, 143, 145, 150, 152, 156, 159, 171, 172, 177, 183, 193, 196, 221, 329, 361, 376, 395, 427, 431, 435, 450, 523, 523, 612, 621], "ζ = 1/4*": [15, 23, 37, 54, 63, 66, 73, 82, 86, 86, 100, 106, 111, 112, 120, 129, 138, 142, 144, 151, 153, 155, 159, 172, 175, 181, 186, 190, 196, 218, 329, 361, 374, 395, 427, 431, 435, 450, 522, 525, 613, 620], "ζ = 1/2": [23, 43, 47, 48, 65, 68, 73, 83, 84, 87, 89, 99, 108, 112, 122, 129, 136, 141, 144, 153, 154, 155, 158, 174, 177, 181, 186, 194, 194, 216, 329, 361, 372, 395, 428, 431, 435, 450, 521, 526, 614, 619]}}, "density_of_states": {"bin_width_cm-1": 40, "percent_of_modes": [1, 12, 18, 17, 23, 1, 0, 0, 3, 7, 6, 3, 3, 2, 0, 4, 0]}, "mean_frequency_cm-1": 222, "mean_frequency_by_element_cm-1": {"Tb": 129, "O": 406, "N": 483, "Se": 141}, "debye_temperature_of_the_mean_frequency_K": 427, "widest_gap_cm-1": 102, "branch_groups": [{"branches": 30, "range_cm-1": [0, 227], "kinetic_energy_percent": {"Tb": 59, "Se": 40}}, {"branches": 1, "range_cm-1": [329, 351], "kinetic_energy_percent": {"O": 75, "N": 19}}, {"branches": 9, "range_cm-1": [357, 536], "kinetic_energy_percent": {"O": 54, "N": 42}}, {"branches": 2, "range_cm-1": [601, 671], "kinetic_energy_percent": {"N": 89}}], "zero_point_energy_meV_per_atom": 41.4, "vibrational_free_energy_meV_per_atom": {"50 K": 41, "100 K": 37, "200 K": 20, "298 K": -8, "600 K": -132, "1000 K": -355}, "vibrational_entropy_J_per_K_mol_atoms": {"50 K": 3.4, "100 K": 10.7, "200 K": 22.4, "298 K": 30.8, "600 K": 47.0, "1000 K": 59.5}, "isochoric_heat_capacity_J_per_K_mol_atoms": {"50 K": 7.0, "100 K": 13.9, "200 K": 19.7, "298 K": 22.0, "600 K": 24.1, "1000 K": 24.6}, "isochoric_specific_heat_at_298_K_J_per_g_K": 0.232, "mean_on_site_force_constant_N_per_m": {"Tb": 191, "O": 162, "N": 203, "Se": 103}, "rms_displacement_along_one_axis_at_298_K_Å": {"Tb": 0.072, "O": 0.078, "N": 0.078, "Se": 0.09}, "rms_displacement_along_one_axis_at_0_K_Å": {"Tb": 0.032, "O": 0.054, "N": 0.054, "Se": 0.042}, "rms_displacement_by_axis_at_298_K_Å": {"Tb": {"a": 0.074, "b": 0.069, "c": 0.074}, "O": {"a": 0.076, "b": 0.077, "c": 0.081}, "N": {"a": 0.075, "b": 0.076, "c": 0.084}, "Se": {"a": 0.107, "b": 0.077, "c": 0.088}}}, "ground_state": {"method": "r²SCAN", "program": "our DFT code", "energy_above_hull_meV_per_atom": 2, "magnetic_order_without_4f_moments": "none"}, "notes_on_the_results": {"notes": ["The zone's boundary is listed only where a wave doubles the cell. The softest mode there has 79% of its kinetic energy on Tb and 16% on Se, and moves the atoms mostly along a."]}, "run_times": {"this_property": ["Our DFT code, r²SCAN single point (14 atoms, 80 k-points): 33 s on 4 vCPUs (AMD EPYC).", "Our DFT code, r²SCAN single point, 117 runs: from 14 s (14 atoms, 80 k-points) to 52 s (28 atoms, 40 k-points) on 16 vCPUs, summing to 59 min.", "Our DFT code, r²SCAN DFPT permittivity and Born charges with their ground state (14 atoms, 60 k-points, 768-point k-mesh for the field's response in a reduced basis): 12 min on 16 vCPUs (AMD EPYC).", "phonopy, phonon spectrum and thermal properties from given force constants (14 atoms): 5 s on 4 vCPUs (AMD EPYC).", "phonopy, phonon density of states from given force constants (14 atoms): 2 s on 4 vCPUs (AMD EPYC).", "phonopy, phonon dispersion from given force constants (14 atoms): 2 s on 4 vCPUs (AMD EPYC).", "Together these used 19 vCPU-hours."]}}